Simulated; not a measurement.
{"film": "amorphous In–Ga–Zn oxide (In:Ga:Zn = 1:3:6)", "defect": "a proton", "series": "Protons in whole cells of amorphous In–Ga–Zn oxides, from film to film", "method": "Plane-wave PAW DFT in our DFT code, at the one k-point (¼, ¼, ¼) and at the film's own fixed lattice. r²SCAN found the structures, with the middle of a smooth cutoff at 330 eV in the searches and then at 540 eV. HSE06, DD-PBE0 and HISS are single points at those structures, at 510 eV. DD-PBE0 has 1/ε∞ = 0.288 of exact exchange, by the film's calculated ε∞, and HISS is a double range-separated hybrid. An even number of electrons was relaxed without spin, and then tested for a lower magnetic state in r²SCAN, but not in the hybrids. \"HSE06, relaxed\" has each structure converged again in HSE06. The search alone was at the k-point (½, ½, ½). A site is named by the metals about its O in the perfect film. The proton was relaxed from three starts on every O, and from more on the lower ones, with no anneal of the film. The hydride was relaxed in holes throughout the cell, and again about the lowest. A minimum or a hop wasn't kept if its atoms that move over 0.5 Å are 20 or more, and form a chain across the cell, and so join their own images. A glass can relax for good when it's disturbed. So at low or limiting minima the defect was undone and the film relaxed, and any gain of over 0.05 eV was added back there, and at each minimum that is nearer to that film than to the first. That test can miss a gain, so a low site may still owe some of its depth to one. It can also find a gain that a form hadn't taken, which puts that form too high. At −1, H was also searched throughout the cell as a hydroxyl beside two electrons that metals trap, mostly by drawing two metals together as the O between them made way. That search was at (¼, ¼, ¼), and passed over any form whose undoing left the glass itself lower. Each such form has its own correction for images. It had no hops, so how fast it arises is unknown. The table's energies are r²SCAN single points at 540 eV on the search's structures. An O's lowest minimum may also be one that the search for hops came upon, and the low sites were searched hardest. The cell's lowest were relaxed again at 540 eV. A linear fit of ours, of the hybrids' energies to interatomic distances, then picked any further minima of charge +1 that a hybrid might put under the lowest, and up to three of those were converged too. One was passed over if it lay in another relaxed film, or if its own or a neighbour's undoing showed a gain in r²SCAN, or by that fit one of over half its depth in a hybrid. No value is the fit's. A formation energy has the Fermi level at the same method's conduction edge, with the atoms at rest, counts O from ½O₂ and H from ½H₂, and has Kumagai and Oba's correction for a charge's images, as the mean over the cell's converged structures at that charge. The level is the Fermi level at which the lowest forms that were found at the two charges tie, wherever they lie in the cell. It's counted from that edge, so one in the gap is negative. Lengths, charges and harmonic wavenumbers are r²SCAN's. In, Ga and Zn count as bonded to O within 2.65, 2.35 and 2.5 Å, and to H within 2.45, 2.2 and 2.25. A bond to O is broken or made if it passes that by 0.15 Å on both sides.", "film's_making": "The film is modelled by 8 cubic, periodic and stoichiometric cells of 154 atoms, with no surface and no hydrogen of their own. A learned potential cooled each from a melt, at 10 K/ps from 1,900 to 700 K, at no pressure. r²SCAN relaxed the cells to zero pressure, though a cube keeps a shear stress of about 1 GPa, and aged them: it put a vacancy (neutral, and +2) or a proton at each O, or a hydride beside each metal atom, relaxed, undid that and relaxed again, and kept any form that was over 0.04 eV lower with no O–O or metal–metal bond. A wider search can still find lower ones. A sputtered or ALD film isn't made so, and its structure may differ.", "known_errors": "In six cells of different compositions, r²SCAN's search for the proton went on with more starts at every O and about 70% more hops, which lowered the lowest site in one, by 0.06 eV. An anneal by a learned potential, of 32 ps at up to 900 K, then led to a deeper site in two, by 0.12 and 0.18 eV (9 and 15% of the long-range barrier), or in all six, by up to 0.5, if changes that span the cell count. None of those cells was of lowered density. Some of a site's depth in a hybrid may be a gain of the film's that r²SCAN lacks. The remaining tests were of defects at single sites in such films. Forms in five compositions were relaxed again in cells eight times as large, in r²SCAN at the lower cutoff and with no new search. Some bare vacancies then gave their electrons to the band, and fell by 0.4 to 1.5 eV (30% of r²SCAN's gap or more), so the small cell can hold forms that a film wouldn't. They were all three neutral ones whose filled level lay within 0.3 eV of the conduction edge, three of 13 from there to 0.7, and seven of nine at +1 within 0.6, but none of 13 deeper forms. With electrons kept at the defect, 39 levels moved by 0.05 eV (root mean square; 4% of that gap), and 81 formation energies by 0.06, but 20 others, in which more than five atoms move over 0.5 Å, by 0.18 (15%). At the same structures, 16 r²SCAN levels differed in VASP by 0.04 eV, and 40 formation energies by 0.07 (root mean squares; 3 and 5% of the gap). From each method's conduction edge, 29 levels lay on average 0.57 eV higher in r²SCAN than in the RPA with G₀W₀'s edge, and 0.40 higher in HSE06 (19 and 14% of G₀W₀'s gap). DD-PBE0's and HISS's differed from the RPA's by 2 and 5% of it (root mean squares), though their gaps are 17% wider. Those tests were made before the hydroxyl was searched at −1. With about twice the starts its energy stayed within 0.05 eV at 17 of 24 sites, fell at six, by up to 0.3 eV (about 25% of r²SCAN's gap), and rose at one, by 0.4. A site then also starts from the whole cell's other minima, which lowered about one in eight, by a median of 0.3 eV and up to 1.2. Others may be missed by as much. In cells eight times as large, 20 forms with two electrons trapped beside one H were relaxed again too. Five of the nine whose filled level lay over r²SCAN's conduction edge or within 0.3 eV of it gave them to the band, but none of 11 deeper ones. With their electrons kept, their levels moved by 0.05 eV (root mean square; 3% of r²SCAN's gap). With the hydroxyl, 13 r²SCAN levels differed in VASP by 0.02 eV (2% of the gap), and 11 lay on average 0.57 eV over the RPA's, HSE06's 0.36 over, DD-PBE0's 0.04 under and HISS's 0.06 over (19, 12, 1 and 2% of G₀W₀'s gap). The correction for images puts its whole charge at the H, which by a model of two point charges lowers its level by about 0.02 eV.", "lab_check": "We found no measured thermodynamic level or formation energy of this defect in an amorphous film, so those and their trends with composition are unchecked. r²SCAN and HSE06 make H a shallow donor in crystalline ZnO, In₂O₃ and β-Ga₂O₃, as H or muonium is observed to be, while DD-PBE0 and HISS put its (+1/−1) level 0.3 eV under β-Ga₂O₃'s conduction edge. In dense amorphous InGaZnO₄ each method makes the lowest H⁺ stabler than the lowest H⁻ up to the conduction edge, in all eight cells, and in HSE06 no neutral atom was stable at any of 58 sites, as measured carriers and muons imply. A hydroxyl beside two trapped electrons, which was searched after that check, is stabler than the cell's lowest H⁺ at the edge in one of them in DD-PBE0 and HISS, and in none in r²SCAN or HSE06. With no bar set, H⁻'s filled level there (at the 50 or so sites where it stood out from the valence band) was on average 27% shallower in HSE06 than a measured state that grows with H but may be OH's, and 3 to 6% deeper in HISS and DD-PBE0. Five of hydrogen's harmonic wavenumbers in crystalline ZnO and In₂O₃ were 5.3% from measured ones in r²SCAN (root mean square, with the stretches' anharmonicity taken out), which just misses our bar of 5%. HSE06's gap of amorphous InGaZnO₄ is 21% under measured ones, and DD-PBE0's and HISS's are 8 to 9% over.", "cell": {"name": "cell 4", "atoms": "In7 Ga21 Zn42 O84", "side_Å": 12.47, "film's_density_g/cm³": 5.44, "defects_per_cm³": "5e+20"}, "table_in_r²SCAN": {"columns": "the O and its metals; and at its lowest minimum, H's distances to that O and to the next in Å, the furthest move of an atom of the film in Å, and the energy. Energies are in eV, over the table's lowest.", "rows": ["70 GaZn2 0.990 1.89 0.3 0.86", "71 InZn3 0.968 2.53 1.5 0.03", "72 InGaZn2 0.978 1.92 0.8 0.66", "73 GaZn3 0.969 2.84 1.0 0.97", "74 GaZn2 0.979 2.38 0.4 0.98", "75 Ga2Zn 1.000 1.87 0.4 1.22", "76 GaZn2 0.971 2.72 0.6 0.81", "77 Ga2Zn 0.985 2.13 0.3 0.84", "78 InZn2 0.993 1.84 0.5 0.19", "79 GaZn3 0.990 1.66 0.9 0.39", "80 InGaZn 0.969 2.52 0.5 0.48", "81 InGa2Zn 0.969 2.68 0.8 0.66", "82 Zn4 0.991 1.73 0.7 0.87", "83 GaZn2 0.980 2.17 0.4 0.47", "84 InGaZn2 0.979 1.94 1.1 0.65", "85 Zn4 0.978 2.19 1.2 0.98", "86 GaZn3 0.971 2.10 0.6 0.66", "87 InZn2 0.995 1.69 0.5 0.07", "88 GaZn3 0.990 1.81 0.8 0.71", "89 InGaZn2 0.987 1.73 0.5 0.54", "90 Ga2Zn2 0.993 1.70 0.6 0.08", "91 In2GaZn 0.971 2.15 1.3 0.48", "92 InGaZn 0.973 2.63 0.3 0.78", "93 Ga2Zn 1.029 1.57 0.3 0.82", "94 Ga2Zn2 1.035 1.60 1.1 1.24", "95 GaZn2 0.993 1.67 0.3 0.08", "96 Ga2Zn 0.988 1.94 0.3 0.57", "97 InZn2 0.967 2.21 0.7 0.29", "98 InGaZn2 1.016 1.61 0.8 0.45", "99 Ga2Zn2 1.052 1.48 0.8 1.06", "100 InGaZn 1.011 1.69 0.5 0.29", "101 Ga2Zn 1.028 1.53 0.3 0.98", "102 In2Zn 1.016 1.57 1.4 0.43", "103 In2GaZn 1.051 1.51 0.5 0.99", "104 Zn4 0.992 1.78 1.5 0.47", "105 InGaZn2 1.019 1.62 0.6 1.08", "106 In2GaZn 0.994 1.74 0.6 0.06", "107 GaZn3 1.011 1.61 0.7 0.63", "108 InGa2Zn 0.992 1.70 1.1 1.03", "109 Ga3 0.992 1.95 0.5 1.01", "110 In2Zn2 0.974 2.36 0.7 1.20", "111 GaZn2 1.014 1.65 0.4 0.52", "112 InGaZn2 0.991 1.79 0.4 0.57", "113 GaZn3 1.016 1.53 1.1 0.51", "114 Ga2Zn2 0.984 1.86 0.6 0.86", "115 InGaZn 1.017 1.66 0.6 0.30", "116 Ga2Zn 1.000 1.81 0.5 0.49", "117 GaZn3 1.006 1.59 0.9 0.75", "118 Zn4 0.969 2.23 0.7 0.90", "119 GaZn3 0.985 2.06 0.9 1.03", "120 GaZn3 1.034 1.53 0.8 0.68", "121 Ga2Zn 1.031 1.51 1.0 0.77", "122 GaZn3 0.969 2.49 0.7 0.87", "123 InZn2 0.966 2.55 0.7 0.27", "124 GaZn2 0.972 2.75 0.9 0.74", "126 GaZn2 0.990 1.84 0.7 0.42", "127 InGaZn2 0.982 2.06 1.1 0.64", "128 Ga2Zn2 0.990 1.84 0.9 1.10", "129 GaZn3 1.017 1.54 0.9 0.00", "130 Ga2Zn2 0.991 1.91 1.0 0.91", "131 InZn3 0.970 2.31 1.1 0.48", "132 Ga2Zn2 1.037 1.45 0.8 1.06", "133 InGaZn 0.972 2.25 0.7 0.32", "134 InGaZn2 1.001 1.68 2.4 0.13", "135 GaZn3 0.988 1.77 1.0 0.88", "136 InGaZn2 0.998 1.79 1.5 1.46", "137 GaZn3 1.002 1.64 1.0 0.98", "138 Zn4 1.004 1.62 0.9 0.16", "139 GaZn3 0.973 1.86 0.4 0.14", "141 Zn4 1.059 1.39 0.8 0.86", "142 GaZn2 0.990 1.77 0.4 0.32", "143 InGa2 1.004 1.68 0.7 0.42", "144 GaZn2 0.996 1.73 0.9 0.53", "145 InZn3 0.969 2.48 1.5 0.37", "146 In2Zn2 1.001 1.51 1.3 0.42", "147 GaZn2 1.004 1.67 1.2 0.21", "148 Ga2Zn2 0.988 1.99 0.9 0.97", "149 GaZn3 0.989 1.91 2.0 0.27", "150 InGaZn2 0.976 2.18 1.4 0.45", "151 Ga2Zn 0.975 2.39 0.2 0.78", "152 InZn3 0.969 2.41 0.9 0.10", "153 Ga2Zn2 0.993 1.68 0.8 1.46"], "mean_eV": 0.64, "standard_deviation_eV": 0.35, "mean_by_metals_eV": {"InZn2": "0.21 at 4 sites", "InZn3": "0.24 at 4 sites", "InGaZn": "0.43 at 5 sites", "In2GaZn": "0.51 at 3 sites", "GaZn2": "0.54 at 11 sites", "GaZn3": "0.63 at 15 sites", "InGaZn2": "0.66 at 10 sites", "Zn4": "0.71 at 6 sites", "Ga2Zn": "0.81 at 8 sites", "Ga2Zn2": "0.97 at 9 sites"}}, "O_on_which_no_minimum_was_kept": {"GaZn2": 1, "InGaZn2": 1}, "cell's_gap_eV": {"r²SCAN": 1.55, "HSE06": 2.72, "DD-PBE0": 3.8, "HISS": 3.62, "HSE06, relaxed": 2.79}, "lowest_at_charge_+1": [{"site": "O 129 (GaZn3)", "its_metals_in_the_perfect_film_(and_how_many_O_each_has)": "Ga at 1.86 Å (4 O), Zn at 1.96 Å (4 O), Zn at 2.00 Å (5 O), Zn at 2.47 Å (5 O)", "hydrogen_is": "a hydroxyl", "hydrogen": [{"nearest_O_Å": 1.016, "next_O_Å": 1.54, "between_those_O_Å": 2.53, "nearest_O's_metals": "Ga at 1.85 Å (4 O), Zn at 2.09 Å (5 O)", "Bader_charge_e": 0.64}], "H's_wavenumbers_cm⁻¹": [2712, 1230, 949], "film's_change": {"furthest_move": "Zn by 0.95 Å", "move_over_0.5_Å": "5 Zn, 1 Ga and 6 O", "bonds_broken": "3 In–O, 3 Ga–O and 5 Zn–O", "bonds_made": "1 In–O, 1 Ga–O and 2 Zn–O"}, "atoms_within_3.5_Å_xyz": "H 0.00 0.00 0.00; O 0.08 0.13 1.00; O -0.53 0.02 -1.45; Zn -1.40 1.60 1.13; Ga 1.79 0.31 1.70; Zn -2.37 -0.22 -1.10; Zn 2.61 1.05 -1.18; O -2.92 0.45 0.81; In -0.12 1.36 -2.86; O -0.20 3.10 0.92; O 3.13 0.90 0.58; O 1.41 2.47 -1.69; O 1.99 -1.37 2.43; Zn 0.38 -2.50 2.41", "formation_energy_eV": {"r²SCAN": -0.87, "HSE06": -0.74, "DD-PBE0": -0.33, "HISS": -0.58, "HSE06, relaxed": -0.68}}, {"site": "O 71 (InZn3)", "its_metals_in_the_perfect_film_(and_how_many_O_each_has)": "Zn at 2.01 Å (4 O), In at 2.06 Å (5 O), Zn at 2.11 Å (4 O), Zn at 2.33 Å (5 O)", "hydrogen_is": "a hydroxyl", "hydrogen": [{"nearest_O_Å": 0.968, "next_O_Å": 2.52, "between_those_O_Å": 2.94, "nearest_O's_metals": "Zn at 2.10 Å (5 O), In at 2.12 Å (5 O), Zn at 2.19 Å (5 O)", "Bader_charge_e": 0.57}], "H's_wavenumbers_cm⁻¹": [3729, 856, 659], "film's_change": {"furthest_move": "Zn by 1.46 Å", "move_over_0.5_Å": "3 Zn and 5 O", "bonds_broken": "1 In–O, 1 Ga–O and 3 Zn–O", "bonds_made": "1 In–O and 3 Zn–O"}, "atoms_within_3.5_Å_xyz": "H 0.00 0.00 0.00; O 0.56 0.22 -0.76; In -0.16 -1.18 -2.18; O -1.34 -2.01 -0.71; Zn 2.17 1.36 0.20; Zn -0.12 1.96 -1.71; O 0.91 2.78 -0.11; O 2.65 -0.08 1.37; O -1.40 0.54 -2.72; Zn 2.14 -1.82 1.95; Zn -0.73 -3.31 0.51; O 0.44 -2.75 2.06", "formation_energy_eV": {"r²SCAN": -0.85, "HSE06": -0.69, "DD-PBE0": -0.29, "HISS": -0.53, "HSE06, relaxed": -0.63}}], "lowest_H⁻_at_charge_−1,_from_146_starts": [{"hydrogen_is": "H on metal", "hydrogen": [{"nearest_O_Å": 2.538, "its_metals": "Zn at 1.67 Å (3 O), In at 1.91 Å (5 O)", "Bader_charge_e": -0.43}], "H's_wavenumbers_cm⁻¹": [1518, 941, 582], "film's_change": {"furthest_move": "O by 2.34 Å", "move_over_0.5_Å": "7 O, 5 Zn and 2 Ga", "bonds_broken": "3 In–O, 3 Ga–O and 7 Zn–O", "bonds_made": "1 In–O, 2 Ga–O and 6 Zn–O"}, "atoms_within_3.5_Å_xyz": "H 0.00 0.00 0.00; Zn -1.50 -0.73 0.01; In 0.75 1.56 0.80; O 1.03 -1.16 -2.01; Zn 0.27 -1.18 2.30; O -0.10 0.82 2.65; O -1.44 -1.91 1.64; O -1.20 2.62 0.58; Zn 1.74 0.59 -2.31; O 1.83 2.12 -0.99; O -2.77 0.35 1.02; O 1.82 -1.85 1.47; O -2.01 -1.84 -1.47; O -1.85 1.29 -2.25; Zn -2.59 1.81 -0.57; Ga -0.56 -1.83 -2.62; O 2.80 0.91 1.40", "formation_energy_eV": {"r²SCAN": -0.05, "HSE06": -0.35, "DD-PBE0": -0.86, "HISS": -0.99, "HSE06, relaxed": -0.38}}, {"hydrogen_is": "H on metal", "hydrogen": [{"nearest_O_Å": 2.551, "its_metals": "Zn at 1.67 Å (3 O), In at 1.91 Å (5 O)", "Bader_charge_e": -0.43}], "H's_wavenumbers_cm⁻¹": [1520, 969, 575], "film's_change": {"furthest_move": "O by 2.41 Å", "move_over_0.5_Å": "4 O, 2 Ga and 3 Zn", "bonds_broken": "2 In–O, 2 Ga–O and 6 Zn–O", "bonds_made": "2 Ga–O and 5 Zn–O"}, "atoms_within_3.5_Å_xyz": "H 0.00 0.00 0.00; Zn -1.49 -0.74 0.12; In 0.77 1.50 0.90; O 1.06 -1.24 -1.96; Zn 0.30 -1.25 2.47; O 0.03 0.71 2.72; Zn 1.78 0.53 -2.18; O 1.87 2.06 -0.86; O -1.41 -1.94 1.73; O -1.17 2.64 0.68; O -2.74 0.37 1.16; O 1.84 -1.85 1.52; O -1.82 1.22 -2.13; O -2.02 -1.89 -1.34; Zn -2.56 1.78 -0.46; Ga -0.56 -1.92 -2.48; O 2.86 0.91 1.55", "formation_energy_eV": {"r²SCAN": 0.01}, "notes": ["Here or in a minimum beside it the film itself has relaxed for good, for which 0.12 eV, from the search, was added to every method's energy."]}], "level_(+1/−1)_with_H⁻_alone_at_−1,_from_the_conduction_edge_eV": {"r²SCAN": 0.41, "HSE06": 0.19, "HISS": -0.21, "HSE06, relaxed": 0.15}, "methods_agree_on_its_sign": false, "lowest_hydroxyls_beside_two_trapped_electrons_at_charge_−1,_from_396_starts": [{"hydrogen_is": "a hydroxyl", "hydrogen": [{"nearest_O_Å": 0.99, "next_O_Å": 1.78, "between_those_O_Å": 2.72, "nearest_O's_metals": "Ga at 1.87 Å (4 O), Zn at 2.08 Å (5 O)", "Bader_charge_e": 0.62}], "trapped_electrons": {"of_the_highest_filled_level": "Zn with 3 O has 19% (and gains 0.46 e), In with 4 O has 17% (and gains 0.57 e)", "closest_of_those_metals": "Zn–In at 2.62 Å, against 3.37 in the perfect film"}, "H's_wavenumbers_cm⁻¹": [3223, 1156, 814], "film's_change": {"furthest_move": "O by 1.83 Å", "move_over_0.5_Å": "8 O, 1 Ga, 4 Zn and 1 In", "bonds_broken": "3 In–O, 3 Ga–O and 7 Zn–O", "bonds_made": "1 In–O, 1 Ga–O and 5 Zn–O"}, "atoms_within_3.5_Å_xyz": "H 0.00 0.00 0.00; O -0.13 0.39 0.90; O 0.66 -0.18 -1.64; Ga 1.55 0.59 1.69; Zn -1.64 1.82 1.00; Zn 2.17 1.04 -1.19; Zn -2.55 0.29 -1.19; In -0.56 1.39 -2.48; O -2.50 -1.52 -0.40; O 1.74 -1.11 2.35; O 2.85 1.24 0.56; Zn 0.12 -2.24 2.39; O -3.22 0.70 0.76; O 1.14 2.71 -1.69; Ga -3.04 -1.09 1.31", "formation_energy_eV": {"r²SCAN": -0.61, "HSE06": -1.05, "DD-PBE0": -1.51, "HISS": -1.53, "HSE06, relaxed": -1.06}, "notes": ["Here, in r²SCAN, the highest filled level lies over the conduction edge or within 0.3 eV of it, so in a larger cell the band may take its electrons.", "The film doesn't go back once this form is undone, but in r²SCAN stays 0.64 eV over where it began, which could hide a gain of its own."]}], "that_level_with_the_lower_of_H⁻_and_a_hydroxyl_beside_two_trapped_electrons_eV": {"r²SCAN": 0.13, "HSE06": -0.15, "DD-PBE0": -0.59, "HISS": -0.48, "HSE06, relaxed": -0.19}, "methods_agree_on_that_one's_sign": false, "note_on_it": "In r²SCAN it rests on a shallow trap, whose electrons the band may take in a larger cell.", "notes": ["The defect was undone at 50 minima of charge +1, and the film gained under 0.05 eV at each."], "run_times": ["rough r²SCAN relaxations of a search, in our DFT code, 50 runs (154 to 155 atoms): 46 to 609 s each on 8 vCPUs (AMD EPYC).", "r²SCAN single points at the search's sites, with the search for lower states, in our DFT code, 4 runs (155 atoms): 34 to 82 s each on one H200.", "rough r²SCAN relaxations of a search, in our DFT code, 19 runs (155 atoms): 31 to 86 s each on one H200.", "r²SCAN relaxation and single point, in our DFT code, 11 runs (154 to 155 atoms): 12 to 23 s each on one H200.", "single points in HSE06, DD-PBE0, HISS, with the search for lower states, in our DFT code, 18 runs (154 to 155 atoms): 34 to 68 s each on one H200.", "HSE06 relaxation and single point, in our DFT code, 11 runs (154 to 155 atoms): 19 to 36 s each on one H200.", "single points in r²SCAN, HSE06, DD-PBE0, HISS, with the search for lower states, in our DFT code (154 atoms): 100 s on one H200.", "single points in HSE06, with the search for lower states, in our DFT code (154 atoms): 30 s on one H200.", "the whole cell's rough r²SCAN force constants, by finite differences, in our DFT code, 15 runs (155 atoms): 103 to 165 s each on one H200.", "r²SCAN saddle search and single point, in our DFT code, 7 runs (155 atoms): 13 to 22 s each on one H200.", "HSE06 saddle search and single point, in our DFT code, 7 runs (155 atoms): 24 to 45 s each on one H200.", "the molecule H₂ in each method, in our DFT code (2 atoms): 46 s on one H200.", "r²SCAN saddle search and single point, in our DFT code (155 atoms): 323 s on 8 vCPUs (Intel Xeon).", "single points in HSE06, DD-PBE0, HISS, with the search for lower states, in our DFT code (155 atoms): 39 s on one H100.", "HSE06 saddle search and single point, in our DFT code (155 atoms): 34 s on one H100.", "the whole cell's rough r²SCAN force constants, by finite differences, in our DFT code (155 atoms): 147 s on one H100.", "r²SCAN force constants by finite differences, in our DFT code, 10 runs (155 atoms): 10 to 19 s each on one H200.", "rough r²SCAN relaxations of a search, in our DFT code, 105 runs (154 to 155 atoms): 125 to 2,234 s each on 4 vCPUs (AMD EPYC, Intel Xeon).", "r²SCAN relaxation and single point, in our DFT code, 2 runs (154 to 155 atoms): 128 to 765 s each on 8 vCPUs (AMD EPYC, Intel Xeon).", "single points in HSE06, DD-PBE0, HISS, with the search for lower states, in our DFT code (155 atoms): 859 s on 16 vCPUs (Intel Xeon).", "HSE06 relaxation and single point, in our DFT code (155 atoms): 330 s on 16 vCPUs (AMD EPYC).", "r²SCAN force constants by finite differences, in our DFT code (155 atoms): 276 s on 8 vCPUs (AMD EPYC)."]}